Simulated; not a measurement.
{"formula": "PuMgNi2As2", "space_group": "P-3m1", "property": "band gap", "method": {"name": "HSE06, without phonons or spin–orbit coupling", "program": "dft", "known_error": "In our tests HSE06 closed several narrow gaps, of up to 0.3 eV, and an optical one of 0.75 eV. A zero can also be false where the real crystal has a lower symmetry."}, "notes": ["The run keeps the crystal's symmetry, so it could miss a gap that needs orbitals or charges to order.", "The remaining notes are on the crystal's structure and ground state.", "A partly filled 5f shell has several states in r²SCAN, and a calculation can end in one that is up to 0.1 eV per atom above the lowest, with another gap and another ranking of the magnetic orders. In our tests, r²SCAN's volumes for metals with moments on plutonium ran from 6% too small to 10% too large.", "The ground state's moments on plutonium are the spins alone, without the orbital moments that spin–orbit coupling brings. The real moments on plutonium, and their order, may be quite different, and in many such metals they vanish.", "DFT can miss strong correlation in the 5f bands of plutonium, so the real states at the Fermi level may be quite different.", "r²SCAN can give a metal moments that are too large, or that the real one lacks, and can choose the wrong order."], "caution": "The crystal's structure or ground state is in some doubt; see the notes after the results.", "structure": {"cell": {"a": 4.075, "c": 6.863}, "sites": [["Pu", "1a", 0, 0, 0], ["Mg", "1b", 0, 0, 0.5], ["Ni", "2d", "1/3", "2/3", 0.3167], ["As", "2d", "1/3", "2/3", 0.7322]], "relaxed_in": "r²SCAN", "starting_structure": "a calculated one from the Alexandria database"}, "values": {"band_gap_eV": 0.0}, "ground_state": {"method": "r²SCAN", "program": "dft", "energy_above_hull_meV_per_atom": 20, "band_gap_eV": 0.0, "band_gap_with_spin_orbit_eV": 0.0, "magnetic_order": "antiferromagnetic"}, "notes_on_the_results": {"notes": ["The remaining notes are on the crystal's structure and ground state.", "In its magnetic order, a distortion strains the crystal by up to 0.5%, which is averaged out in the structure that is given."]}, "run_times": {"this_property": ["HSE06 single point with band energies, 2 runs (12 atoms, 105 k-points, bands at 15 k-points, spin-polarised): 41 to 48 min each on 16 vCPUs (Intel Xeon).", "PBEsol+U single point, 3 runs (12 atoms, 18 k-points, spin-polarised): 30 s to 6.3 min each on 4 vCPUs (Intel Xeon), summing to 7.5 min.", "PBEsol+U search for the lowest filling of the orbitals (12 atoms, 18 k-points, spin-polarised, light settings): 9.3 min on 4 vCPUs (Intel Xeon).", "HSE06 single point with band energies, with its SCF unconverged, 4 runs (12 atoms, 105 k-points, bands at 15 k-points, spin-polarised): 2.6 to 7.4 min each on 16 vCPUs, summing to 18 min.", "Together these used 30 vCPU-hours."]}}